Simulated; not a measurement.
{"formula": "K5SnAs3", "space_group": "P2_1/c", "property": "Mössbauer parameters", "of": {"nucleus": "119Sn"}, "method": {"name": "r²SCAN+rVV10", "program": "dft", "known_error": "In our tests its isomer shifts missed 27 measured ones by 0.12 mm/s on average, and its splittings were typically a quarter off, and too large for tin(II)."}, "notes": ["The parameters are for atoms at rest. Velocities are for the γ ray of 23.87 keV. The splitting has the sign of eQVzz, for the excited level's tabulated quadrupole moment Q of −132 mb (Stone, IAEA, INDC(NDS)-0833, 2021).", "The isomer shift is against CaSnO₃ or SnO₂, from the density at the nucleus by a straight line that is fitted to the measured shifts of 27 sites. How well it ranks similar crystals hasn't been tested.", "Spin–orbit coupling is left out, which can move the gradients at and beside Sn. In our tests it moved some heavy elements' by next to nothing, and Bi's in Bi₂Se₃ by over half.", "Where the asymmetry is near 1, the signs and Vzz's axis say little."], "caution": "The crystal's structure or ground state is in some doubt; see the notes after the results.", "structure": {"cell": {"a": 9.202, "b": 8.192, "c": 17.691, "beta": 121.12}, "sites": [["K", "4e", 0.0021, 0.1779, 0.4211], ["K", "4e", 0.0646, 0.5065, 0.7598], ["K", "4e", 0.2843, 0.0024, 0.0914], ["K", "4e", 0.3192, 0.1675, 0.741], ["K", "4e", 0.4112, 0.5156, 0.076], ["Sn", "4e", 0.3377, 0.6403, 0.4135], ["As", "4e", 0.0769, 0.744, 0.92], ["As", "4e", 0.3484, 0.7288, 0.2735], ["As", "4e", 0.3582, 0.1891, 0.9359]], "relaxed_in": "r²SCAN+rVV10", "starting_structure": "a measured one from the Crystallography Open Database"}, "values": {"sites": {"Sn": {"isomer_shift_mm_per_s": 1.72, "quadrupole_splitting_mm_per_s": 0.61, "Vzz_1e21_V_per_m2": -6.63, "asymmetry": 0.81, "Vzz_axis": "at 30° to its shortest bond (to As)"}}}, "ground_state": {"method": "r²SCAN+rVV10", "program": "dft", "energy_above_hull_meV_per_atom": 0, "magnetic_order": "none"}, "notes_on_the_results": {"notes": ["By Löwdin's projections, Sn's valence shell holds 1.31 s and 2.38 p electrons, of which the p orbital along the axis of Vzz holds 0.82 electrons, and the two across it 0.78 each on average. These counts move charge from anions to cations, so they compare only between sites with like neighbours, and to about 0.03 electron. In our tests an imbalance of under 0.2 electron followed the gradient poorly. In a few test crystals an s electron was worth about +3.6 mm/s of shift, and a p electron −0.4.", "The remaining notes are on the crystal's structure and ground state.", "At its size, the gap in r²SCAN+rVV10 is typically 20 to 40% too narrow, by our tests, and can be under half the real one."]}, "run_times": {"this_property": ["r²SCAN+rVV10 single point with electric field gradients (36 atoms, 36 k-points): 40 s on 16 vCPUs (AMD EPYC).", "r²SCAN+rVV10 single point (36 atoms, 36 k-points): 57 s on 16 vCPUs (AMD EPYC).", "Together these used 26 vCPU-minutes."]}}